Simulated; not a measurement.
{"formula": "C22H8F8", "space_group": "P-1", "property": "point defect", "of": {"defect": "F vacancy", "site": ["F", "2i", 0.4935, 0.9927, 0.3501]}, "method": {"name": "DD-RSH-CAM supercell at one k-point, with the atoms held where r²SCAN+rVV10 left them after a search in PBEsol, and corrected for its size", "program": "VASP 6.6.1, with our DFT code for the band gap and the permittivities, and pydefect 0.10.1 for the correction", "known_error": "Seven anion vacancies' levels were 0.2 eV from measured ones on average."}, "notes": ["In our tests on seven alkali halides, DD-RSH-CAM's gap was within 0.45 eV of the measured one in five, and 0.8 and 1.3 eV too wide in the two fluorides. So this gap may be too wide, and levels may lie nearer one edge or both than is given.", "The remaining notes are on the crystal's structure and ground state.", "In a crystal of molecules, the gap in r²SCAN+rVV10 was typically 35 to 45% narrower than by G₀W₀ in our tests."], "caution": "Some of these results are doubtful; see the notes after them.", "values": {"host_band_gap_eV": 4.88, "stable_charges": [0, -1], "transition_levels": [{"charges": "0/-1", "above_valence_band_eV": 2.68, "below_conduction_band_eV": 2.2}]}, "structure": {"cell": {"a": 6.261, "b": 7.009, "c": 9.538, "alpha": 75.57, "beta": 72.26, "gamma": 86.93}, "sites": [["C", "2i", 0.03, 0.365, 0.2498], ["C", "2i", 0.0318, 0.4403, 0.1023], ["C", "2i", 0.0675, 0.8798, 0.1781], ["C", "2i", 0.0941, 0.9537, 0.022], ["C", "2i", 0.1316, 0.1075, 0.714], ["C", "2i", 0.1643, 0.4886, 0.937], ["C", "2i", 0.1804, 0.6365, 0.6391], ["C", "2i", 0.2952, 0.9411, 0.907], ["C", "2i", 0.3153, 0.0182, 0.7566], ["C", "2i", 0.3719, 0.5681, 0.678], ["C", "2i", 0.3688, 0.4917, 0.8305], ["H", "2i", 0.177, 0.3075, 0.2821], ["H", "2i", 0.1927, 0.695, 0.5204], ["H", "2i", 0.5201, 0.4409, 0.8586], ["H", "2i", 0.5299, 0.5762, 0.5888], ["F", "2i", 0.1514, 0.1753, 0.5672], ["F", "2i", 0.238, 0.7967, 0.226], ["F", "2i", 0.4729, 0.8512, 0.9413], ["F", "2i", 0.4935, 0.9927, 0.3501]], "relaxed_in": "r²SCAN+rVV10", "starting_structure": "a measured one from the Crystallography Open Database"}, "ground_state": {"method": "r²SCAN+rVV10", "program": "our DFT code", "energy_above_hull_meV_per_atom": 388, "magnetic_order": "none"}, "notes_on_the_results": {"notes": ["Charges from +3 to −1 were calculated, in a supercell of 114 atoms whose images lie 9.6 Å apart. There, at one mean-value k-point, away from Γ, VASP relaxed ten defect structures with PBEsol, and then, with r²SCAN+rVV10, the best at each charge that the defect held. A relaxation stops, often at its first step in the second functional, once it is predicted to gain under 4 meV more in the first or 8 meV in the second, and that gain is counted. One that runs out of steps may have up to 50 meV left. The size correction (after Kumagai and Oba) uses a static permittivity of 2.3 to 3.8 by axis. Of two sites it is on the one that is lowest at a charge of +1, by 0.11 eV in PBEsol. Its other charges were started only there, and on another site its levels may differ. Of the four sites that F has, only three were calculated.", "VASP then ran DD-RSH-CAM on three of the defect's structures and on the perfect cell, with the atoms held. Those are the states that were stable in r²SCAN or might become so, and the hybrid hasn't tested any other charge. The valence-band top is the perfect cell's highest level, moved by r²SCAN's step from its k-point to the true top, and the gap of 4.9 eV is DD-RSH-CAM's by our DFT code. DD-RSH-CAM's share of exact exchange falls from 100% at short range to 35% at long range, which is the inverse of the crystal's electronic permittivity, and is half way between at 0.4 Å.", "As the Fermi level rises through the gap, the defect's charge goes from 0 to −1. (0/−1) lies 2.68 eV above the valence-band top and 2.20 eV below the conduction-band bottom. No positive state was found to be stable in the gap.", "Counting from the valence-band top, the study from r²SCAN+rVV10's energies, in HSE06's gap of 3.4 eV, has (0/−1) at 1.61 eV. That puts (0/−1) 1.82 eV below HSE06's conduction-band bottom.", "At a charge of 0, with one unpaired electron and 62% of the atoms' spin on one C, its nearest C (at first 1.33 Å away) moves about 0.05 Å outwards. At a charge of −1, its nearest C (at first 1.33 Å away) moves about 0.1 Å inwards.", "At a charge of −1, DD-RSH-CAM leaves a force of 1.1 eV/Å, net of any in the perfect cell, on an atom, so that state might gain up to some tenths of an eV by relaxing.", "It didn't settle on every site, so a lower one may have been missed.", "The remaining notes are on the crystal's structure and ground state.", "Its volume ends 6% smaller than in the measured structure from which it began. The calculation leaves out thermal and zero-point expansion."]}, "run_times": {"this_property": ["Our DFT code, r²SCAN DFPT permittivity and Born charges with their ground state (38 atoms, 48 k-points, further k-points of its own for the field's response): 24 s on 16 vCPUs (Intel Xeon).", "Our DFT code, RPA@r²SCAN dielectric matrix at one q-point with its ground state (38 atoms, 2 k-points, 1,610 empty bands, 150 eV screening cutoff): 61 s on 16 vCPUs (Intel Xeon).", "Our DFT code, DD-RSH-CAM single point (38 atoms, 30 k-points): 7.2 min on 16 vCPUs (Intel Xeon).", "Our DFT code, DD-RSH-CAM's screened stand-in single point with band energies (38 atoms, 30 k-points, bands at 3 k-points): 4.9 min on 16 vCPUs (Intel Xeon).", "Our DFT code, r²SCAN single point, 2 runs (38 atoms): 5 s (30 k-points) and 18 s (120 k-points) on 16 vCPUs (AMD EPYC).", "Our DFT code, r²SCAN single point with band energies, 3 runs (38 atoms): from 11 s (48 k-points, bands at 4 k-points) to 20 s (30 k-points, bands at 106 k-points) on 16 vCPUs, summing to 44 s.", "Our DFT code, HSE06 single point with band energies (38 atoms, 30 k-points, bands at 3 k-points): 4.3 min on 16 vCPUs (Intel Xeon).", "Our DFT code, r²SCAN DFPT Γ-point phonons, permittivity and Born charges with their ground state (38 atoms, 48 k-points, further k-points of its own for the field's response): 2.9 min on 16 vCPUs (Intel Xeon).", "pydefect, finite-size charge corrections, 11 runs: 2 to 3 s each on 4 vCPUs, summing to 24 s.", "Its runs, timed or not, include those on the perfect crystal, and the semilocal search for the defect's structures."]}}